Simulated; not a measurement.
{"case": "Cu as an interstitial at the interface of Si on Si₀.₇₅Ge₀.₂₅(001)", "method": "The results below are calculated by density functional theory, and not measured. Each follows the name of its functional. The learned potential PET-MAD relaxed 142 starting structures. From its lowest, the roomiest holes, forms found in other regions and displacements of the best, r²SCAN in our DFT code (PAW, 500 eV, Gaussian smearing of 0.1 eV) relaxed 47 to 0.02 eV/Å on a shifted 3×3 k-mesh, and gave the listed sites' values on 7×7. The cell keeps the clean superlattice's size. HSE06, also in our DFT code, ran on the whole cell at r²SCAN's structures. Its value is its difference from r²SCAN on 3×3, added to r²SCAN's. Taking that on 2×2 instead moves the energies and shifts that are given by up to 0.01 eV. Band edges are the bulk crystal's in the same functional, placed in the cell by the potential at its atoms. For the lower density, only each region's lowest site, and any undistorted rival of a distorted one, were relaxed again by r²SCAN in a wider cell, with spin where they had it and values on 4×4. The meshes leave a change of under about 0.03 eV between the densities unresolved. A site has spin only where a moment is given. Nothing has spin–orbit coupling.", "check_against_measurements": "Eight partition energies, of B, P and As between Si or Ge and SiGe and of Be and Zn at junctions on GaAs and InP, were compared with values worked out from measured concentrations, after scaling to the measured alloy where that differed. r²SCAN had the preferred side right in all eight and missed them by 0.05 eV (root mean square), and HSE06 by 0.07 eV, against 0.12 eV for guessing no preference. Arsenic was tested only against Ge, and the values on Si are means over two ordered alloys, of which that with 25% Ge gave P no preference. No measurement tested the segregation energies to the interface itself, the shifts, the offsets, any interstitial, any other dopant or host, or any other sort of junction.", "numerical_checks": "In 13 cases at such junctions, r²SCAN single points in VASP came within 0.02 eV of our DFT code's for one segregation energy each and any shift, and a finer k-mesh moved those by up to 0.02 eV. A longer search found no lower site for that energy. In eight more, with Li, Na, Cu, Br, Tl, Pb, Sc and Cd, r²SCAN in VASP came within 0.03 eV.", "limits": "This is one ordered interface at 0 K, with one dopant atom in each cell. It has no steps, dislocations, vacancies, clusters or second phases, which can dominate a real sample, and nothing tests whether so much of the dopant would dissolve.", "interface": "Calculated figures here are r²SCAN's, unless another method is named. The cell is a coherent (001) superlattice of 27 Å of Si₀.₇₅Ge₀.₂₅ and 27 Å of Si, in the diamond structure, at r²SCAN's lattice constant of Si₀.₇₅Ge₀.₂₅ (a = 5.495 Å). The Si is stretched by 0.9% in the plane. The Si₀.₇₅Ge₀.₂₅ is an ordered stand-in for the random alloy, in which every atom has one Ge and three Si neighbours. Its planes come in pairs, alternately of pure Si and half Ge, and it ends at both faces in one plane of pure Si. The atoms and the period were relaxed in r²SCAN from the ideal lattice's sites. No intermixed or stepped interface was tried, and there are no dislocations.", "definitions": "The segregation energy is that of the cell with Cu on the lowest site found at the interface, less that with it on the lowest found in one side's interior, both as an interstitial. It is negative where the dopant prefers the interface, which reaches from about 2.8 Å under the boundary to 2.7 Å over it. The boundary is the height at which Si₀.₇₅Ge₀.₂₅, below, meets Si. The energies in sites count from that lowest site at the interface. Every cell is neutral and has one dopant, so in an interior too the dopants form a sheet. Its carriers can pass to the other side, 1 to 2 nm away, so that reference isn't a bulk crystal's at a set Fermi level. The shift is the rise that the dopant gives to the bands of Si against those of Si₀.₇₅Ge₀.₂₅, from the electrostatic potential at each side's deep atoms, followed along its slope to the boundary. Only one of the cell's two interfaces is doped. An offset is the edge of Si less that of Si₀.₇₅Ge₀.₂₅. Cu was also tried in place of Ge or Si, with DFT only where the potential put that near the lowest. Sites that replace different atoms are compared at the chemical potentials that the crystals Si₃Ge and Si set.", "warnings": ["The alloy is one ordered arrangement. In r²SCAN two such alloys on Si departed from a steady trend with Ge by about 0.1 eV in the conduction offset and 0.06 eV in donors' energies, so smaller values needn't have a random alloy's sign."], "dopant_density_in_1e14_per_cm2": 1.66, "segregation_energy_eV": {"from the interior of Si₀.₇₅Ge₀.₂₅": {"r2SCAN": -0.09, "HSE06": -0.08}, "from the interior of Si": {"r2SCAN": -0.02, "HSE06": -0.02}}, "band_offset_shift_eV": {"r2SCAN": null, "HSE06": null}, "lowest_site_at_the_interface": {"relaxed_in": "r2SCAN", "place": "the interface", "sort": "as an interstitial", "height_over_the_boundary_A": 0.8, "neighbours": "10 Si at 2.39 to 2.84 Å"}, "partition_energy_eV": {"inside Si less inside Si₀.₇₅Ge₀.₂₅": {"r2SCAN": -0.07, "HSE06": -0.06}}, "band_offsets_eV": {"r2SCAN": {"clean": {"valence": -0.06, "conduction": -0.06}}, "HSE06": {"clean": {"valence": -0.09, "conduction": -0.06}}}, "at_a_lower_density_in_r2SCAN": {"dopant_density_in_1e14_per_cm2": 0.83, "segregation_energy_eV": {"from the interior of Si₀.₇₅Ge₀.₂₅": -0.08, "from the interior of Si": -0.01}, "band_offset_shift_eV": null, "neighbours_at_the_interface": "10 Si at 2.40 to 2.83 Å"}, "sites": [{"relaxed_in": "r2SCAN", "place": "the interior of Si₀.₇₅Ge₀.₂₅", "sort": "as an interstitial", "height_over_the_boundary_A": -15.9, "neighbours": "6 Si at 2.37 to 2.63 Å and 1 Ge at 2.58 Å", "counts_as_the_interface": false, "energy_eV": {"r2SCAN": 0.09}}, {"relaxed_in": "r2SCAN", "place": "the interior of Si₀.₇₅Ge₀.₂₅", "sort": "as an interstitial", "height_over_the_boundary_A": -11.5, "neighbours": "6 Si at 2.36 to 2.62 Å and 1 Ge at 2.60 Å", "counts_as_the_interface": false, "energy_eV": {"r2SCAN": 0.09, "HSE06": 0.08}}, {"relaxed_in": "r2SCAN", "place": "the interface", "sort": "as an interstitial", "height_over_the_boundary_A": -0.5, "neighbours": "6 Si at 2.36 to 2.58 Å and 1 Ge at 2.65 Å", "counts_as_the_interface": true, "energy_eV": {"r2SCAN": 0.09}, "band_offset_shift_eV": {"r2SCAN": null}}, {"relaxed_in": "r2SCAN", "place": "the interface", "sort": "as an interstitial", "height_over_the_boundary_A": 0.7, "neighbours": "9 Si at 2.40 to 2.78 Å and 1 Ge at 2.79 Å", "counts_as_the_interface": true, "energy_eV": {"r2SCAN": 0.07}, "band_offset_shift_eV": {"r2SCAN": null}}, {"relaxed_in": "r2SCAN", "place": "the interface", "sort": "as an interstitial", "height_over_the_boundary_A": 0.8, "neighbours": "10 Si at 2.39 to 2.84 Å", "counts_as_the_interface": true, "energy_eV": {"r2SCAN": 0.0, "HSE06": 0.0}, "band_offset_shift_eV": {"r2SCAN": null, "HSE06": null}}, {"relaxed_in": "r2SCAN", "place": "the interface", "sort": "as an interstitial", "height_over_the_boundary_A": 2.0, "neighbours": "10 Si at 2.41 to 2.78 Å", "counts_as_the_interface": true, "energy_eV": {"r2SCAN": 0.04, "HSE06": 0.04}, "band_offset_shift_eV": {"r2SCAN": null, "HSE06": null}}, {"relaxed_in": "r2SCAN", "place": "the interior of Si", "sort": "as an interstitial", "height_over_the_boundary_A": 12.8, "neighbours": "10 Si at 2.41 to 2.77 Å", "counts_as_the_interface": false, "energy_eV": {"r2SCAN": 0.02}}, {"relaxed_in": "r2SCAN", "place": "the interior of Si", "sort": "as an interstitial", "height_over_the_boundary_A": 14.2, "neighbours": "10 Si at 2.42 to 2.77 Å", "counts_as_the_interface": false, "energy_eV": {"r2SCAN": 0.02, "HSE06": 0.02}}], "change_in_an_electrons_potential_energy": {"about": "In r²SCAN, with the dopant on that lowest site: the median over the other atoms in slices of 4 Å, against the deep atoms of Si₀.₇₅Ge₀.₂₅.", "height_over_the_boundary_A": [-25, -22, -19, -14, -10, -6, -2, 2, 6, 10, 14, 18, 22, 26], "eV": [0.03, 0.02, 0.02, 0.01, -0.01, -0.05, -0.12, -0.24, -0.08, -0.02, 0.01, 0.02, 0.03, 0.03]}, "why_null": ["For r²SCAN's shift, HSE06's shift, the lower density's shift and a shift in sites: the doped cell has a partly filled band or bent bands, so that the shift depends on where it's read."], "structures": {"about": "Cartesian positions in Å, both relaxed in r²SCAN. The doped one has the lowest site at the interface, and began from PET-MAD's relaxed structure. Atoms count from 1.", "cell": [[7.7711, 0.0, 0.0], [0.0, 7.7711, 0.0], [0.0, 0.0, 54.504]], "boundary_z": 27.49, "clean": ["Si 3.889 1.916 0.688", "Si 0.004 5.802 0.689", "Si 3.889 5.855 0.688", "Si 0.003 1.969 0.688", "Ge -0.028 0.000 2.053", "Ge 3.858 3.886 2.053", "Si 3.914 0.000 2.068", "Si 0.029 3.886 2.067", "Ge 1.962 0.000 3.456", "Ge 5.848 3.885 3.457", "Si 5.813 0.000 3.469", "Si 1.928 3.885 3.469", "Si 1.944 1.959 4.836", "Si 5.830 5.844 4.836", "Si 1.944 5.811 4.836", "Si 5.830 1.926 4.836", "Si 3.887 1.922 6.182", "Si 0.001 5.807 6.182", "Si 3.887 5.848 6.182", "Si 0.001 1.963 6.182", "Ge -0.022 -0.001 7.554", "Ge 3.863 3.885 7.553", "Si 3.906 0.000 7.556", "Si 0.021 3.885 7.557", "Ge 1.964 0.000 8.957", "Ge 5.849 3.885 8.956", "Si 5.809 -0.001 8.958", "Si 1.924 3.885 8.958", "Si 1.942 1.961 10.330", "Si 5.828 5.847 10.330", "Si 1.942 5.809 10.330", "Si 5.828 1.923 10.330", "Si 3.885 1.923 11.676", "Si -0.001 5.808 11.676", "Si 3.885 5.848 11.676", "Si -0.001 1.962 11.676", "Ge -0.023 -0.001 13.049", "Ge 3.862 3.885 13.049", "Si 3.903 0.000 13.050", "Si 0.018 3.885 13.050", "Ge 1.962 0.001 14.452", "Ge 5.848 3.886 14.452", "Si 5.807 0.000 14.451", "Si 1.921 3.886 14.451", "Si 1.941 1.963 15.825", "Si 5.825 5.848 15.825", "Si 1.940 5.809 15.825", "Si 5.826 1.924 15.824", "Si 3.883 1.924 17.171", "Si -0.003 5.810 17.170", "Si 3.883 5.848 17.171", "Si -0.003 1.963 17.170", "Ge -0.023 0.000 18.544", "Ge 3.862 3.886 18.544", "Si 3.902 0.001 18.543", "Si 0.016 3.886 18.543", "Ge 1.963 0.001 19.948", "Ge 5.847 3.886 19.947", "Si 5.805 0.001 19.944", "Si 1.919 3.886 19.944", "Si 1.940 1.965 21.319", "Si 5.826 5.849 21.319", "Si 1.940 5.808 21.319", "Si 5.825 1.923 21.319", "Si 3.882 1.927 22.665", "Si -0.003 5.813 22.665", "Si 3.882 5.846 22.665", "Si -0.003 1.960 22.665", "Ge -0.020 0.001 24.044", "Ge 3.865 3.887 24.044", "Si 3.900 0.001 24.032", "Si 0.014 3.886 24.032", "Ge 1.969 0.000 25.447", "Ge 5.855 3.885 25.448", "Si 5.799 0.000 25.433", "Si 1.913 3.886 25.433", "Si 1.939 1.969 26.813", "Si 5.825 5.856 26.812", "Si 1.939 5.802 26.813", "Si 5.825 1.916 26.813", "Si 3.882 1.950 28.161", "Si -0.003 5.835 28.162", "Si 3.882 5.821 28.161", "Si -0.003 1.936 28.161", "Si 0.005 0.000 29.520", "Si 3.891 3.885 29.520", "Si 3.876 0.000 29.507", "Si -0.009 3.886 29.508", "Si 1.943 0.000 30.871", "Si 5.829 3.885 30.871", "Si 5.824 0.000 30.859", "Si 1.938 3.885 30.859", "Si 1.941 1.946 32.217", "Si 5.827 5.831 32.217", "Si 1.941 5.825 32.217", "Si 5.827 1.940 32.217", "Si 3.884 1.944 33.569", "Si -0.001 5.829 33.568", "Si 3.884 5.827 33.568", "Si -0.002 1.942 33.569", "Si 0.000 0.000 34.921", "Si 3.885 3.886 34.921", "Si 3.883 0.000 34.919", "Si -0.002 3.886 34.919", "Si 1.942 0.000 36.273", "Si 5.828 3.885 36.273", "Si 5.827 0.000 36.271", "Si 1.941 3.885 36.271", "Si 1.942 1.943 37.624", "Si 5.827 5.829 37.623", "Si 1.942 5.828 37.623", "Si 5.827 1.942 37.623", "Si 3.885 1.943 38.975", "Si -0.001 5.828 38.975", "Si 3.885 5.828 38.975", "Si -0.001 1.943 38.975", "Si 0.000 0.000 40.326", "Si 3.885 3.885 40.327", "Si 3.885 0.000 40.327", "Si -0.001 3.886 40.327", "Si 1.942 0.000 41.678", "Si 5.828 3.886 41.678", "Si 5.828 0.000 41.678", "Si 1.943 3.886 41.678", "Si 1.943 1.943 43.030", "Si 5.828 5.828 43.030", "Si 1.943 5.829 43.030", "Si 5.828 1.943 43.030", "Si 3.886 1.943 44.381", "Si 0.000 5.828 44.381", "Si 3.886 5.829 44.381", "Si 0.000 1.943 44.382", "Si 0.000 0.000 45.732", "Si 3.886 3.886 45.732", "Si 3.886 0.000 45.734", "Si 0.001 3.886 45.734", "Si 1.942 0.001 47.084", "Si 5.828 3.886 47.084", "Si 5.830 0.001 47.085", "Si 1.945 3.886 47.086", "Si 1.944 1.942 48.437", "Si 5.829 5.828 48.436", "Si 1.944 5.830 48.436", "Si 5.829 1.944 48.436", "Si 3.887 1.941 49.788", "Si 0.001 5.826 49.788", "Si 3.887 5.831 49.788", "Si 0.001 1.946 49.788", "Si -0.001 0.001 51.133", "Si 3.885 3.886 51.133", "Si 3.890 0.000 51.146", "Si 0.004 3.886 51.146", "Si 1.938 0.000 52.485", "Si 5.823 3.886 52.485", "Si 5.837 0.000 52.498", "Si 1.952 3.886 52.497", "Si 1.946 1.936 53.843", "Si 5.832 5.821 53.844", "Si 1.946 5.836 53.843", "Si 5.831 1.950 53.844"], "doped": ["Si 3.876 1.916 0.758", "Si -0.009 5.801 0.758", "Si 3.876 5.855 0.758", "Si -0.009 1.969 0.758", "Ge -0.040 0.000 2.121", "Ge 3.846 3.885 2.121", "Si 3.902 0.000 2.135", "Si 0.016 3.885 2.135", "Ge 1.950 0.000 3.523", "Ge 5.835 3.885 3.523", "Si 5.801 0.000 3.535", "Si 1.915 3.885 3.535", "Si 1.932 1.959 4.901", "Si 5.817 5.844 4.901", "Si 1.932 5.812 4.901", "Si 5.817 1.926 4.901", "Si 3.874 1.922 6.245", "Si -0.011 5.807 6.245", "Si 3.874 5.849 6.245", "Si -0.011 1.963 6.245", "Ge -0.034 0.000 7.615", "Ge 3.851 3.885 7.615", "Si 3.894 0.000 7.618", "Si 0.009 3.885 7.618", "Ge 1.951 0.000 9.017", "Ge 5.837 3.885 9.017", "Si 5.797 0.000 9.018", "Si 1.912 3.885 9.018", "Si 1.930 1.961 10.389", "Si 5.816 5.847 10.389", "Si 1.930 5.809 10.389", "Si 5.816 1.924 10.389", "Si 3.873 1.923 11.734", "Si -0.013 5.808 11.734", "Si 3.873 5.847 11.734", "Si -0.013 1.962 11.734", "Ge -0.035 0.000 13.104", "Ge 3.851 3.885 13.105", "Si 3.893 0.000 13.105", "Si 0.006 3.885 13.106", "Ge 1.951 -0.001 14.505", "Ge 5.836 3.885 14.508", "Si 5.795 0.000 14.506", "Si 1.910 3.885 14.505", "Si 1.929 1.961 15.876", "Si 5.814 5.848 15.879", "Si 1.929 5.809 15.876", "Si 5.814 1.923 15.879", "Si 3.870 1.922 17.222", "Si -0.013 5.809 17.222", "Si 3.871 5.848 17.222", "Si -0.013 1.961 17.222", "Ge -0.035 0.000 18.595", "Ge 3.849 3.885 18.592", "Si 3.889 0.000 18.594", "Si 0.007 3.885 18.591", "Ge 1.950 -0.001 19.999", "Ge 5.837 3.885 19.990", "Si 5.793 -0.001 19.993", "Si 1.907 3.885 19.994", "Si 1.927 1.964 21.370", "Si 5.813 5.845 21.363", "Si 1.927 5.806 21.370", "Si 5.813 1.924 21.364", "Si 3.873 1.930 22.710", "Si -0.018 5.806 22.710", "Si 3.873 5.841 22.710", "Si -0.018 1.964 22.711", "Ge -0.054 -0.001 24.074", "Ge 3.856 3.885 24.091", "Si 3.908 0.000 24.061", "Si -0.006 3.885 24.080", "Ge 1.957 -0.002 25.450", "Ge 5.840 3.885 25.503", "Si 5.785 0.000 25.485", "Si 1.899 3.885 25.475", "Si 1.923 1.947 26.852", "Si 5.809 5.859 26.865", "Si 1.923 5.822 26.853", "Si 5.809 1.910 26.866", "Si 3.884 1.942 28.231", "Si -0.034 5.844 28.228", "Si 3.884 5.829 28.231", "Si -0.034 1.927 28.228", "Si -0.017 0.000 29.595", "Si 3.937 3.885 29.631", "Si 3.868 0.000 29.584", "Si -0.073 3.885 29.611", "Si 1.929 0.000 30.941", "Si 5.822 3.885 31.038", "Si 5.810 0.000 30.941", "Si 1.928 3.885 30.950", "Si 1.929 1.936 32.297", "Si 5.815 5.855 32.331", "Si 1.929 5.835 32.297", "Si 5.815 1.915 32.332", "Si 3.863 1.940 33.660", "Si -0.005 5.833 33.661", "Si 3.864 5.831 33.660", "Si -0.005 1.937 33.661", "Si -0.005 0.000 35.016", "Si 3.870 3.885 35.007", "Si 3.865 0.000 35.014", "Si -0.011 3.885 35.006", "Si 1.930 0.000 36.372", "Si 5.815 3.885 36.356", "Si 5.815 0.000 36.358", "Si 1.929 3.885 36.361", "Si 1.930 1.945 37.715", "Si 5.815 5.827 37.708", "Si 1.930 5.826 37.715", "Si 5.815 1.943 37.708", "Si 3.874 1.944 39.062", "Si -0.014 5.827 39.062", "Si 3.874 5.827 39.062", "Si -0.014 1.944 39.062", "Si -0.013 0.000 40.411", "Si 3.875 3.885 40.413", "Si 3.874 0.000 40.411", "Si -0.014 3.885 40.413", "Si 1.930 0.000 41.760", "Si 5.816 3.885 41.764", "Si 5.816 0.000 41.762", "Si 1.931 3.885 41.762", "Si 1.931 1.942 43.111", "Si 5.816 5.828 43.113", "Si 1.931 5.828 43.111", "Si 5.816 1.942 43.113", "Si 3.873 1.942 44.462", "Si -0.011 5.828 44.462", "Si 3.873 5.829 44.462", "Si -0.011 1.942 44.462", "Si -0.011 0.000 45.812", "Si 3.874 3.885 45.811", "Si 3.874 0.000 45.814", "Si -0.011 3.885 45.813", "Si 1.930 0.000 47.162", "Si 5.816 3.885 47.161", "Si 5.818 0.000 47.164", "Si 1.933 3.885 47.164", "Si 1.932 1.941 48.513", "Si 5.817 5.827 48.513", "Si 1.932 5.829 48.513", "Si 5.817 1.944 48.513", "Si 3.875 1.940 49.863", "Si -0.011 5.825 49.863", "Si 3.875 5.831 49.863", "Si -0.011 1.945 49.863", "Si -0.013 0.000 51.207", "Si 3.872 3.885 51.207", "Si 3.878 0.000 51.219", "Si -0.008 3.885 51.220", "Si 1.925 0.000 52.557", "Si 5.811 3.885 52.557", "Si 5.825 0.000 52.570", "Si 1.939 3.885 52.570", "Si 1.933 1.935 53.914", "Si 5.819 5.821 53.914", "Si 1.933 5.835 53.914", "Si 5.819 1.950 53.914", "Cu 1.944 3.885 28.315"]}, "run_times": ["r²SCAN relaxation in our DFT code, 52 runs (160 to 321 atoms): 93 to 570 s each on 16 vCPUs (AMD EPYC, Intel Xeon).", "search of the dopant's sites with the learned potential PET-MAD (160 atoms): 333 s on 16 vCPUs (AMD EPYC).", "r²SCAN single point in our DFT code, 28 runs (2 to 161 atoms): 8 to 1,028 s each on 16 vCPUs (AMD EPYC, Intel Xeon).", "HSE06 single point in our DFT code, 5 runs (160 to 161 atoms): 128 to 240 s each on 32 vCPUs (AMD EPYC).", "HSE06 single point in our DFT code, 5 runs (160 to 161 atoms): 102 to 171 s each on 16 vCPUs (AMD EPYC).", "HSE06 single point in our DFT code, 3 runs (160 to 161 atoms): 1,204 to 1,941 s each on 60 vCPUs (AMD EPYC, Intel Xeon).", "r²SCAN single point in our DFT code, 4 runs (320 to 321 atoms): 146 to 375 s each on 32 vCPUs (AMD EPYC).", "r²SCAN band edges of a bulk crystal in our DFT code, 4 runs (2 to 8 atoms): 5 to 10 s each on 16 vCPUs (AMD EPYC).", "HSE06 band edges of a bulk crystal in our DFT code, 2 runs (2 to 8 atoms): 11 to 12 s each on 16 vCPUs (AMD EPYC)."]}